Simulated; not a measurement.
{"formula": "Sc5Mg", "space_group": "Cm", "property": "orbital make-up of the electronic states", "method": {"name": "r²SCAN, with Löwdin's projections of the states", "program": "our DFT code", "known_error": "In our tests on 61 crystals, our DFT code and VASP agreed within 0.05 eV on a centre and 1 point on a share nine times in ten, but another choice of orbitals often changes a share by 10 to 60% of itself, and typically moves a centre by 0.1 eV, or by 0.3 for an early metal's d and 0.7 for a metal's p."}, "notes": ["Our DFT code projects the states on free atoms' orbitals, made orthogonal by Löwdin's method, and our own script averages over energy, so counts and shares are approximate.", "A shell's centre is the mean energy of the middle 80% of its filled states, over all its element's atoms, and its marks are the means around their 10% and 90% points. Its count includes its share of the bonds, so a formally empty shell has one too.", "Energies are from the Fermi level, and states are counted down to −17 eV. A shell may have gaps between its marks, so its centre is a mean and needn't be a level. Weight in a distant band can pull a mark far out, and the centre too.", "Densities of states are of both spins, and are converged to about 5%, except beside narrow peaks and in dips. Those at the Fermi level are averaged over about 0.1 eV, so beside a steep edge they take in its tail.", "The rest of the states lies in shells that aren't named, such as most elements' outer s, or in no orbital, as between the atoms. Most metals' empty p shells aren't projected on, so their neighbours' counts and shares take in part of that weight.", "The d shell of Sc is wide enough to take in part of the neighbours' states, so its weight in the filled states and at the Fermi level can be too high.", "The remaining notes are on the crystal's structure and ground state.", "r²SCAN can give a metal moments that are too large, or that the real one lacks, and can choose the wrong order."], "caution": "The crystal's structure or ground state is in some doubt; see the notes after the results.", "structure": {"cell": {"a": 12.002, "b": 3.274, "c": 7.758, "beta": 104.76}, "sites": [["Sc", "2a", 0, 0, 0], ["Sc", "2a", 0.048, 0, 0.6079], ["Sc", "2a", 0.3314, 0, 0.6648], ["Sc", "2a", 0.3833, 0, 0.2751], ["Sc", "2a", 0.6565, 0, 0.3368], ["Mg", "2a", 0.7223, 0, 0.9469]], "relaxed_in": "r²SCAN", "starting_structure": "a calculated one from the Alexandria database"}, "values": {"filled_shells": {"Sc 3d": {"electrons_per_atom": 1.9, "centre_eV": -0.86, "lower_mark_eV": -2.1, "upper_mark_eV": -0.2}}, "states_at_the_fermi_level_per_eV_per_atom": 0.96, "mean_states_per_eV_per_atom_in_ranges_from_the_fermi_level": {"−1.5 to 0 eV": 1.09, "−0.3 to 0 eV": 1.12, "0 to 0.3 eV": 0.86, "0 to 1.5 eV": 1.38}, "shares_at_the_fermi_level_percent": {"Sc 3d": 79, "the rest": 21}, "states_at_the_fermi_level_per_eV_per_atom_of_its_element": {"Sc 3d": 0.92}}, "ground_state": {"method": "r²SCAN", "program": "our DFT code", "energy_above_hull_meV_per_atom": 29, "magnetic_order": "antiferromagnetic", "kind_of_order_is_decided_in_this_method": false}, "notes_on_the_results": {"notes": ["Within 1.5 eV of the Fermi level the density of states, per eV and atom and averaged over about 0.1 eV, is highest (1.76) at the upper end of that range. Within 1.5 eV of the Fermi level it is lowest (0.67) at the lower end of that range.", "The remaining notes are on the crystal's structure and ground state.", "The magnetic order is undecided, since the lowest states are too close to rank with confidence."]}, "run_times": {"this_property": ["Our DFT code, r²SCAN single point with density of states (12 atoms, 11×11×11 k-mesh, 21×21×21 k-mesh for the density of states, spin-polarised): 26 min on 16 vCPUs (AMD EPYC)."]}}